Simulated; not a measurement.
{"formula": "TaNb3(PO4)6", "space_group": "R3", "property": "relaxed structure and formation energy", "method": {"name": "r²SCAN", "program": "dft", "known_error": "On oxides and halides in our tests, it missed measured formation enthalpies by 0.07 eV per atom and volumes by 1% on average. Its competing phases and elements may have used any of our builds. Put on one zero, their energies agreed within 0.13 meV per atom in nine of ten, but about one magnetic run in fifty ended in another state."}, "notes": ["A learned potential took the relaxation's first steps, and DFT finished it. No distortion of lower symmetry was looked for, except any that an order of spins or orbitals brings, so the crystal may be unstable against one.", "The values with spin–orbit coupling rest on a further run, with no atom moved and the spins started along c. All the others leave it out.", "The hull is built from a list of measured and predicted phases of these elements, in the same method. Most of those were relaxed by a learned potential and then loosely by DFT, which in a few left the potential's cell as it was.", "In our tests the cohesive energies of 22 transition metals missed by 0.4 eV per atom on average, and a compound carries its elements' errors in proportion.", "A label such as Nb1 counts that element's sites, in the structure's order.", "The formation energy is relative to bcc Ta, bcc Nb, black P (measured enthalpies usually start from red P or else from white P, which lies higher) and O₂ molecules.", "Our list of phases has no other structure of this formula, so none was compared.", "r²SCAN can choose the wrong magnetic order, or give one to a crystal that really has none."], "caution": "Some of these results are doubtful; see the notes after them.", "values": {"formation_energy_eV_per_atom": -2.618, "energy_above_hull_meV_per_atom": 0, "cohesive_energy_eV_per_atom": 6.02, "band_gap_eV": 0.2, "gap_is_direct": false, "least_direct_gap_eV": 0.22, "density_g_per_cm3": 3.49, "volume_Å3_per_atom": 14.4, "magnetic_order": "ferromagnetic", "kind_of_order_is_decided_in_this_method": true, "net_moment_μB_per_formula_unit": 2.0, "formation_energy_with_spin_orbit_eV_per_atom": -2.618, "band_gap_with_spin_orbit_eV": 0.19, "dimensions_of_bonding": 3, "is_polar": true, "nearest_neighbours_Å": {"P–O": 1.52, "Ta–O": 1.95, "Nb–O": 1.97}, "neighbours": {"Ta": "6 O (3 at 1.95 and 3 at 1.97 Å) [TaO₆ octahedron]", "Nb1 and Nb2": "6 O at 2.01 to 2.03 Å [NbO₆ octahedron]", "Nb3": "6 O (3 at 1.97 and 3 at 1.99 Å) [NbO₆ octahedron]", "P1 and P2": "4 O at 1.52 to 1.54 Å", "O1, O3, O4, O5, O7 and O8": "1 P at 1.52 to 1.53 Å and 1 Nb at 1.97 to 2.03 Å (P–O–Nb 150 to 159°)", "O2 and O6": "1 P at 1.54 Å and 1 Ta at 1.95 to 1.97 Å (P–O–Ta 153 to 160°)"}, "lowest_mixture_of_other_formulas": [{"formula": "Nb2(PO4)3", "space_group": "R-3c", "share_of_atoms": 0.5, "formation_energy_eV_per_atom": -2.595, "structure_is_from": "the Materials Project"}, {"formula": "TaNb(PO4)3", "space_group": "R3c", "share_of_atoms": 0.5, "formation_energy_eV_per_atom": -2.639, "structure_is_by_analogy": true}], "energy_above_that_mixture_meV_per_atom": -2}, "structure": {"cell": {"a": 8.785, "c": 21.978}, "sites": [["Ta", "3a", 0, 0, -0.0007], ["Nb", "3a", 0, 0, 0.2169], ["Nb", "3a", 0, 0, 0.4982], ["Nb", "3a", 0, 0, 0.7158], ["P", "9b", -0.0011, 0.2838, 0.1084], ["P", "9b", 0.0038, 0.7177, 0.6067], ["O", "9b", 0.0235, 0.1972, 0.7659], ["O", "9b", 0.0184, 0.19, 0.0522], ["O", "9b", 0.0311, 0.8264, 0.2675], ["O", "9b", 0.0364, 0.8306, 0.5503], ["O", "9b", 0.1573, 0.6821, 0.3299], ["O", "9b", 0.1645, 0.6931, 0.6159], ["O", "9b", 0.1651, 0.4626, 0.1135], ["O", "9b", 0.16, 0.4612, 0.8318]], "relaxed_in": "r²SCAN", "before_relaxation": {"source": "a guess, made by putting other elements into another crystal's structure, and relaxing or resizing it with learned potentials", "space_group": "R3", "cell": {"a": 8.732, "c": 22.324}, "sites": [["Ta", "3a", 0, 0, 0], ["Nb", "3a", 0, 0, 0.2162], ["Nb", "3a", 0, 0, 0.4996], ["Nb", "3a", 0, 0, 0.7162], ["P", "9b", 0.0003, 0.2815, 0.1081], ["P", "9b", 0.003, 0.7202, 0.6075], ["O", "9b", 0.0268, 0.2014, 0.7651], ["O", "9b", 0.0281, 0.1953, 0.0522], ["O", "9b", 0.0324, 0.827, 0.2643], ["O", "9b", 0.0428, 0.8388, 0.5529], ["O", "9b", 0.1631, 0.6944, 0.3298], ["O", "9b", 0.1631, 0.6944, 0.6177], ["O", "9b", 0.1674, 0.4604, 0.1167], ["O", "9b", 0.1692, 0.4669, 0.8293]]}}, "notes_on_the_results": {"notes": ["Through its 6 O, Ta shares corners with 6 P. Through its 6 O, each Nb shares corners with 6 P. Through its 4 O, each P shares corners with 1 Ta and 3 Nb.", "The relaxed crystal is itself among the listed phases, one built by analogy with a form of Nb₃VP₆O₂₄.", "The band gap is indirect, from a point near k = (0, 0, 0.5) to a point near k = (0.33, 0.06, 0.44). Both edges of the gap belong to the majority spin. The least direct gap within one spin lies at the zone-boundary point k = (0.5, 0, 0.5). Here k is in the reciprocal axes of the conventional cell.", "Spin–orbit coupling changes the gap by at most a third, and on average narrows the direct gaps by under a third of the least one, so the bands are taken not to be inverted by it.", "Without a U, the gap in r²SCAN of a compound with moments on an open d shell can be several times too narrow."]}, "run_times": {"relaxation_and_ground_state": ["The learned potential PET-MAD, first guess at the structure, which DFT may not use (34 atoms): 20 s on 4 vCPUs (AMD EPYC).", "r²SCAN single point (34 atoms, 25 k-points, spin-polarised): 29 s on 16 vCPUs (AMD EPYC).", "r²SCAN relaxation, 5 runs: from 28 s (34 atoms, 98 k-points, 3 steps) to 5.0 min (34 atoms, 98 k-points, spin-polarised, 20 steps) on 16 vCPUs (AMD EPYC), summing to 9.3 min.", "r²SCAN single point, 21 runs (spin-polarised): from 12 s (34 atoms, 3×3×3 k-mesh, light settings) to 1.7 min (68 atoms, 16 k-points, light settings) on 16 vCPUs (AMD EPYC), summing to 16 min.", "r²SCAN single point (34 atoms, 3×3×3 k-mesh, light settings): 16 s on 4 vCPUs (AMD EPYC).", "r²SCAN single point with band energies, 3 runs (34 atoms, spin-polarised): from 36 s (3×3×3 k-mesh, bands at 16 k-points) to 78 s (98 k-points, bands at 43 k-points) on 16 vCPUs (AMD EPYC), summing to 3.0 min.", "r²SCAN+SOC single point with band energies, 2 runs (34 atoms, 3×3×3 k-mesh): 3.9 min (bands at 16 k-points) and 48 min (with a search for the band edges over many further k-points) on 16 vCPUs (AMD EPYC).", "Together these used 21 vCPU-hours."]}}